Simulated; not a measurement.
{"formula": "CaAgVO4", "space_group": "Pnma", "property": "dielectric response", "method": {"name": "r²SCAN perturbation theory, at 0 K", "program": "dft", "known_error": "In our tests against measurements, in r²SCAN, electronic permittivities under 5, in transition metals' compounds, were typically 10% off (4 crystals), and static ones under 20 were 4% off (85, mostly measured at room temperature)."}, "notes": ["The indices and the reflectance, at normal incidence, hold well below the gap and above the vibrations, and the polarisability is by Clausius and Mossotti's relation. A single permittivity is a mean over directions, and the single index and the reflectance follow from the mean electronic permittivity. The principal indices are listed lowest first, and the birefringence is their spread.", "Tensors have x along a and y in the plane of a and b, and a Born tensor is that of the atom at its site's listed position, with a row for each direction of the field. An element's sites are numbered in the structure's order.", "The listed frequencies are harmonic, at Γ and transverse, with each degenerate set given once. Stability away from Γ wasn't calculated.", "The remaining notes are on the crystal's structure and ground state.", "r²SCAN puts Cu's and Ag's filled d levels too high, so such a compound's gap is typically 0.8 to 1.5 eV too narrow, and can close."], "structure": {"cell": {"a": 7.035, "b": 5.896, "c": 9.346}, "sites": [["Ag", "4c", 0.2166, 0.25, 0.062], ["Ca", "4c", 0.4988, 0.25, 0.7651], ["V", "4c", 0.2417, 0.25, 0.3967], ["O", "4c", 0.0316, 0.25, 0.4844], ["O", "4c", 0.4191, 0.25, 0.5207], ["O", "8d", 0.2434, 0.509, 0.79]], "relaxed_in": "r²SCAN", "starting_structure": "a calculated one from the Materials Cloud three-dimensional crystals database, as copied in the data set Massive Atomic Diversity"}, "values": {"static_permittivity": 11.6, "electronic_permittivity": 4.09, "ionic_permittivity": 7.48, "refractive_index": 2.02, "principal_refractive_indices": [1.949, 1.986, 2.124], "birefringence": 0.175, "reflectance_below_the_gap": 0.114, "electronic_polarisability_Å3_per_formula_unit": 11.7, "static_permittivity_tensor": [[8.46, 0, 0], [0, 15.4, 0], [0, 0, 10.8]], "electronic_permittivity_tensor": [[4.51, 0, 0], [0, 3.8, 0], [0, 0, 3.95]], "born_charges_e": [{"site": "Ag", "mean": 1.23, "tensor": [[1.36, 0, 0.09], [0, 1.03, 0], [0.14, 0, 1.31]]}, {"site": "Ca", "mean": 2.84, "tensor": [[2.54, 0, 0.35], [0, 2.96, 0], [-0.63, 0, 3.01]]}, {"site": "V", "mean": 3.7, "tensor": [[3.98, 0, 0.12], [0, 3.67, 0], [0.11, 0, 3.46]]}, {"site": "O1", "mean": -1.84, "tensor": [[-3.0, 0, 1.28], [0, -0.88, 0], [0.73, 0, -1.64]]}, {"site": "O2", "mean": -1.91, "tensor": [[-2.54, 0, -1.48], [0, -1.04, 0], [-0.93, 0, -2.16]]}, {"site": "O3", "mean": -2.01, "tensor": [[-1.17, -0.12, -0.13], [-0.11, -2.87, -0.84], [0, -0.92, -1.99]]}], "infrared_active_frequencies_cm-1": [46, 58, 74, 79, 101, 113, 146, 187, 193, 194, 230, 236, 240, 272, 284, 295, 316, 342, 343, 350, 382, 411, 424, 433, 740, 777, 802, 818, 828, 870, 889], "permittivity_that_each_adds": [1.9, 0.07, 0.0, 0.03, 0.53, 0.17, 0.08, 0.0, 0.07, 0.0, 0.73, 1.33, 1.11, 0.11, 0.0, 0.07, 0.0, 0.0, 0.0, 0.02, 0.09, 0.11, 0.0, 0.0, 0.38, 0.21, 0.35, 0.01, 0.04, 0.06, 0.0], "other_optical_frequencies_cm-1": [27, 34, 37, 38, 50, 72, 73, 75, 90, 94, 117, 134, 136, 141, 159, 168, 170, 172, 173, 193, 220, 221, 229, 234, 236, 240, 283, 290, 296, 308, 326, 341, 345, 352, 361, 364, 375, 379, 392, 398, 398, 738, 742, 744, 778, 819, 835, 849, 861, 866], "highest_polar_longitudinal_frequency_cm-1": 914}, "ground_state": {"method": "r²SCAN", "program": "dft", "energy_above_hull_meV_per_atom": 0, "magnetic_order": "none"}, "notes_on_the_results": {"notes": ["Of the 7.48 that the ions add to the mean permittivity, 1.90 comes from the vibration at 46 cm⁻¹ (kinetic energy 59% Ag, 20% O and 14% V), 1.33 from that at 236 cm⁻¹ (61% Ca and 36% O) and 1.11 from that at 240 cm⁻¹ (62% Ca, 22% O and 12% V). The polar vibrations' mean frequency, weighted by what each adds and taken over inverse squares, is 85 cm⁻¹.", "The lowest optical vibration's kinetic energy is 70% Ag and 20% O, and the highest one's 79% O and 21% V.", "The structure's symmetry forbids piezoelectricity."]}, "run_times": {"this_property": ["r²SCAN DFPT Γ-point phonons, permittivity and Born charges with their ground state (28 atoms, 54 k-points, further k-points of its own for the field's response): 2.1 min on 16 vCPUs (AMD EPYC)."]}}